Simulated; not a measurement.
{"formula": "MgV3O9", "space_group": "C2/c", "property": "effective masses", "method": {"name": "r²SCAN without spin–orbit coupling or phonons, as the bare bands' conductivity masses, averaged over each edge's carriers at 300 K", "program": "The DFT code and BoltzTraP2 26.3.1", "known_error": "Our tests don't cover masses that fail their checks, or that are from a gap under 0.1 eV."}, "notes": ["Carrier masses, by BoltzTraP2 on the DFT code's bands in r²SCAN without spin–orbit coupling, whose gap is 0.07 eV. They are averaged over the carriers in all of a band edge's valleys at 300 K, with one relaxation time. Below, k is in the reciprocal axes of the conventional cell. The figures in these notes are only a guide, and aren't given as values.", "The remaining notes are on the crystal's structure and ground state.", "Where the moments lie on non-metals, the gap in r²SCAN can be far narrower than a hybrid functional's.", "r²SCAN can choose the wrong magnetic order, or give one to a crystal that really has none."], "caution": "Some of these results are doubtful; see the notes after them.", "structure": {"cell": {"a": 14.189, "b": 7.21, "c": 10.144, "beta": 127.15}, "sites": [["Mg", "4c", 0.25, 0.25, 0], ["V", "4e", 0, 0.4643, 0.25], ["V", "8f", 0.1231, 0.1031, 0.1823], ["O", "4a", 0, 0, 0], ["O", "8f", 0.0748, 0.3264, 0.2007], ["O", "8f", 0.0932, 0.3878, 0.9023], ["O", "8f", 0.1688, 0.0266, 0.8451], ["O", "8f", 0.2313, 0.131, 0.1689]], "relaxed_in": "r²SCAN", "starting_structure": "a calculated one from the Alexandria database"}, "values": {"electron_mass_mₑ": null, "hole_mass_mₑ": null}, "ground_state": {"method": "r²SCAN", "program": "dft", "energy_above_hull_meV_per_atom": 130, "magnetic_order": "ferromagnetic", "kind_of_order_is_decided_in_this_method": false}, "notes_on_the_results": {"notes": ["Electrons, whose edge lies at the zone-boundary point k = (1, 0, 0): 1.68 mₑ at 14° from [101], 10.9 along b and 24.2 at 9° from [10−1], with a harmonic mean of 4.12. Their density-of-states mass, that of one band with both spins which would hold as many carriers as all their valleys do, is 2.93 mₑ. At the edge's own wavevector, the next band of its spin lies 0.26 eV higher. Among the states within 0.1 eV of the edge, that vertical distance falls to about 0.07 eV. The other spin's edge lies about 2.77 eV higher.", "Holes, whose edge lies at a point near k = (0.36, 0, 0.05): 1.04 mₑ at 21° from [101], 8.86 at 3° from [10−1] and 18.0 along b, with a harmonic mean of 2.66. Their density-of-states mass, that of one band with both spins which would hold as many carriers as all their valleys do, is 3.65 mₑ. At the edge's own wavevector, the next band of its spin lies 0.24 eV lower. Among the states within 0.1 eV of the edge, that vertical distance falls to zero. The other spin's edge lies about 0.27 eV lower.", "With a gap under 0.1 eV the masses are unsure, since a slight error in the levels could close it, or change a light mass greatly.", "The remaining notes are on the crystal's structure and ground state.", "The magnetic order is undecided, since the lowest states are too close to rank with confidence."]}, "run_times": {"this_property": ["r²SCAN single point with band energies, 6 runs (26 atoms, 240 k-points, spin-polarised): from 31 s (bands at 1 k-point) to 4.5 min (bands at 320 k-points) on 16 vCPUs, summing to 10 min.", "BoltzTraP2, band interpolation and Boltzmann transport (26 atoms, 11 bands, 548 irreducible k-points): 7 s on 4 vCPUs (AMD EPYC).", "Together these used 2.7 vCPU-hours."]}}